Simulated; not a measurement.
{"formula": "LaPS4", "space_group": "I4_1/acd", "property": "point defect", "of": {"defect": "Ca on La's site", "site": ["La", "8a", 0, 0.25, 0.375]}, "method": {"name": "HSE06 supercell at one k-point, with the atoms held where r²SCAN+rVV10 left them after a search in PBEsol, and corrected for its size", "program": "VASP 6.6.1, with our DFT code for the band gap and the permittivities, and pydefect 0.10.1 for the correction", "known_error": "Only two deep acceptors' levels were checked, which were 0.06 and 0.13 eV deeper than measured; it binds localised holes less deeply than our study in r²SCAN, by up to 2 eV in the widest gaps."}, "notes": ["Charges from +3 to −1 were calculated, in a supercell of 48 atoms whose images lie 11.0 Å apart. There, at one mean-value k-point, away from Γ, VASP relaxed 13 defect structures with PBEsol, and then, with r²SCAN+rVV10, the best at each charge that the defect held. A relaxation stops, often at its first step in the second functional, once it is predicted to gain under 4 meV more in the first or 8 meV in the second, and that gain is counted. One that runs out of steps may have up to 50 meV left. The size correction (after Kumagai and Oba) uses a static permittivity of 9.0 to 10.7 by axis. Of two sites it is on the one that is lowest at a charge of −1, by 0.01 eV in PBEsol. Its other charges were started only there, and on another site its levels may differ.", "This Ca has no valence electron left to give once the defect's charge is −1, so at +1 the further holes are on the host's atoms, some of which may have formed a new bond. Only the nearest neighbours are listed, so longer bonds may be left out.", "The remaining notes are on the crystal's structure and ground state.", "The gap in r²SCAN+rVV10 is typically 20 to 30% too narrow, by our tests."], "caution": "Some of these results are doubtful; see the notes after them.", "structure": {"origin_choice": 2, "cell": {"a": 11.003, "c": 19.516}, "sites": [["La", "8a", 0, 0.25, 0.375], ["La", "8b", 0, 0.25, 0.125], ["P", "16e", 0.0363, 0, 0.25], ["S", "32g", 0.0703, 0.0017, 0.8356], ["S", "32g", 0.095, 0.112, 0.0018]], "relaxed_in": "r²SCAN+rVV10", "starting_structure": "a calculated one from the Materials Project"}, "values": {"host_band_gap_eV": 3.54, "stable_charges": [1, 0, -1], "transition_levels": [{"charges": "+1/0", "above_valence_band_eV": 0.47, "below_conduction_band_eV": 3.06}, {"charges": "0/-1", "above_valence_band_eV": 0.52, "below_conduction_band_eV": 3.01}]}, "ground_state": {"method": "r²SCAN+rVV10", "program": "our DFT code", "energy_above_hull_meV_per_atom": 0, "magnetic_order": "none"}, "notes_on_the_results": {"notes": ["VASP then ran HSE06 on three of the defect's structures and on the perfect cell, with the atoms held. Those are the states that were stable in r²SCAN or might become so, and the hybrid hasn't tested any other charge. The valence-band top is the perfect cell's highest level, moved by r²SCAN's step from its k-point to the true top, and the gap of 3.5 eV is HSE06's by our DFT code.", "As the Fermi level rises through the gap, the defect's charge goes from +1 to 0, then −1. (+1/0) lies 0.47 eV above the valence-band top and 3.06 eV below the conduction-band bottom. (0/−1) lies 0.52 eV above the valence-band top and 3.01 eV below the conduction-band bottom.", "Counting from the valence-band top, the study from r²SCAN+rVV10's energies, in the same gap, has (+1/0) unsettled at 0.00 eV; (0/−1) at 0.81 eV. That study's energy at a charge of 0 isn't plain r²SCAN's, whose self-interaction tends to spread a carrier. The trapped hole's energy is taken from its orbital, as calculated in the same structure without that carrier.", "At a charge of −1, it has 8 S at 2.90 to 3.15 Å, where La had 8 S at 2.94 to 3.09 Å. At a charge of 0, with one unpaired electron and 81% of the atoms' spin on two S, it has 8 S at 2.86 to 3.22 Å, where La had 8 S at 2.94 to 3.09 Å, and lies 0.3 Å off the site. At a charge of +1, it has 7 S at 2.79 to 3.08 Å, where La had 8 S at 2.94 to 3.09 Å (of which 1 S is now 3.54 Å away), and lies 0.7 Å off the site, and 2 S atoms have moved 0.8 Å off their sites.", "With self-interaction taken out, the study in r²SCAN traps a hole 0.81 eV from the valence-band top, at a charge of 0. Methods can differ by half an eV or more on such a carrier, even on one structure.", "Much of the conduction-band bottom lies on La, whose 4f levels r²SCAN+rVV10 misplaces, so the defect's levels are less sure than usual.", "The charge 0 is stable by only 0.03 eV, which is within this method's error, so it may not be stable at all. In the study in r²SCAN, the last hole at a charge of +1 is bound hardly more deeply, if at all, than one that traps itself in the perfect crystal, which gains 0.26 eV with its self-interaction avoided. So it may belong or pass to the host, and that charge may not be stable. HSE06 often makes so wide a gap too narrow, by a few tenths of an eV or, in the widest, by over 2 eV, so levels may lie further from one edge or both than is given, and one just inside the true gap may be missed.", "The remaining notes are on the crystal's structure and ground state.", "Learned potentials relaxed some other structures of this formula and put them higher, and DFT didn't calculate them, so one may still be lower."]}, "run_times": {"this_property": ["Our DFT code, r²SCAN single point (48 atoms, 2×2×2 k-mesh): 24 s on 4 vCPUs (AMD EPYC).", "Our DFT code, r²SCAN single point (48 atoms, 32 k-points): 17 s on 16 vCPUs (AMD EPYC).", "Our DFT code, r²SCAN single point with band energies, 4 runs (48 atoms): from 15 s (2×2×2 k-mesh, bands at 11 k-points) to 32 s (2×2×2 k-mesh, bands at 32 k-points) on 16 vCPUs (AMD EPYC), summing to 81 s.", "Our DFT code, HSE06 single point with band energies (48 atoms, 9 k-points, bands at 2 k-points): 6.1 min on 32 vCPUs (AMD EPYC).", "Our DFT code, r²SCAN DFPT Γ-point phonons, permittivity and Born charges with their ground state (48 atoms, 16 k-points, further k-points of its own for the field's response): 2.8 min on 16 vCPUs (AMD EPYC).", "pydefect, finite-size charge corrections, 22 runs: 2 to 3 s each on 4 vCPUs, summing to 46 s.", "Its runs, timed or not, include those on the perfect crystal, and the semilocal search for the defect's structures."]}}